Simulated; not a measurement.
{"formula": "C16H38N4O4", "space_group": "P-1", "property": "electric field gradients and quadrupole couplings", "method": {"name": "r²SCAN+rVV10", "program": "dft", "known_error": "In our tests on 74 crystals, 83 quadrupole couplings of various elements lay typically 10% from the measured ones, and within 25% four times in five, though small ones can be far off."}, "notes": ["The gradients are for atoms at rest. Vzz is the tensor's principal value of largest size. A coupling is the size of eQVzz/h, for the isotope's tabulated quadrupole moment Q (Stone, IAEA, INDC(NDS)-0833, 2021). A site's number counts its element's sites in the structure's order.", "Our tests had no ²H, and no ¹⁴N in a molecule. Where water or a CH₃, NH₃ or NH₄ group turns, a measured coupling is an average, and can be far smaller.", "The remaining notes are on the crystal's structure and ground state.", "In a crystal of molecules, the gap in r²SCAN+rVV10 was typically 35 to 45% narrower than by G₀W₀ in our tests."], "caution": "Some of these results are doubtful; see the notes after them.", "structure": {"cell": {"a": 5.107, "b": 7.286, "c": 13.186, "alpha": 97.2, "beta": 98.46, "gamma": 104.23}, "sites": [["C", "2i", 0.0155, 0.2451, 0.429], ["C", "2i", 0.0522, 0.299, 0.0798], ["C", "2i", 0.1162, 0.4535, 0.0125], ["C", "2i", 0.2222, 0.0507, 0.1707], ["C", "2i", 0.2864, 0.2073, 0.1047], ["C", "2i", 0.3678, 0.2829, 0.7143], ["C", "2i", 0.3942, 0.8039, 0.2612], ["C", "2i", 0.4557, 0.9575, 0.1931], ["H", "2i", 0.0027, 0.36, 0.1527], ["H", "2i", 0.0343, 0.9406, 0.1313], ["H", "2i", 0.134, 0.8127, 0.9596], ["H", "2i", 0.1424, 0.5542, 0.637], ["H", "2i", 0.1638, 0.3906, 0.9396], ["H", "2i", 0.205, 0.4582, 0.3598], ["H", "2i", 0.1778, 0.1117, 0.2444], ["H", "2i", 0.2226, 0.9567, 0.507], ["H", "2i", 0.1783, 0.1695, 0.6808], ["H", "2i", 0.2102, 0.6895, 0.2228], ["H", "2i", 0.304, 0.5644, 0.0511], ["H", "2i", 0.3373, 0.1475, 0.0318], ["H", "2i", 0.3973, 0.8031, 0.5624], ["H", "2i", 0.3329, 0.3615, 0.7852], ["H", "2i", 0.3484, 0.8667, 0.3342], ["H", "2i", 0.375, 0.3407, 0.5739], ["H", "2i", 0.3562, 0.9316, 0.7688], ["H", "2i", 0.4723, 0.3183, 0.1451], ["H", "2i", 0.4996, 0.8946, 0.1195], ["O", "2i", 0.2312, 0.1919, 0.4548], ["O", "2i", 0.419, 0.4176, 0.6441], ["N", "2i", 0.0187, 0.3865, 0.3729], ["N", "2i", 0.2196, 0.8393, 0.5419]], "relaxed_in": "r²SCAN+rVV10", "starting_structure": "a measured one from the Crystallography Open Database"}, "values": {"sites": {"C1": {"Vzz_1e21_V_per_m2": 2.95, "asymmetry": 0.05}, "C2": {"Vzz_1e21_V_per_m2": -0.32, "asymmetry": 0.17}, "C3": {"Vzz_1e21_V_per_m2": -0.23, "asymmetry": 0.49}, "C4": {"Vzz_1e21_V_per_m2": -0.44, "asymmetry": 0.29}, "C5": {"Vzz_1e21_V_per_m2": -0.25, "asymmetry": 0.37}, "C6": {"Vzz_1e21_V_per_m2": 3.95, "asymmetry": 0.11}, "C7": {"Vzz_1e21_V_per_m2": -0.35, "asymmetry": 0.57}, "C8": {"Vzz_1e21_V_per_m2": -0.43, "asymmetry": 0.7}, "H1": {"Vzz_1e21_V_per_m2": 2.71, "asymmetry": 0.02, "isotope": "2H", "quadrupole_coupling_size_MHz": 0.187, "highest_NQR_line_MHz": 0.141}, "H2": {"Vzz_1e21_V_per_m2": 2.72, "asymmetry": 0.03, "isotope": "2H", "quadrupole_coupling_size_MHz": 0.188, "highest_NQR_line_MHz": 0.142}, "H3": {"Vzz_1e21_V_per_m2": 2.72, "asymmetry": 0.03, "isotope": "2H", "quadrupole_coupling_size_MHz": 0.188, "highest_NQR_line_MHz": 0.142}, "H4": {"Vzz_1e21_V_per_m2": 3.14, "asymmetry": 0.2, "isotope": "2H", "quadrupole_coupling_size_MHz": 0.217, "highest_NQR_line_MHz": 0.173}, "H5": {"Vzz_1e21_V_per_m2": 2.72, "asymmetry": 0.02, "isotope": "2H", "quadrupole_coupling_size_MHz": 0.188, "highest_NQR_line_MHz": 0.142}, "H6": {"Vzz_1e21_V_per_m2": 3.19, "asymmetry": 0.18, "isotope": "2H", "quadrupole_coupling_size_MHz": 0.22, "highest_NQR_line_MHz": 0.175}, "H7": {"Vzz_1e21_V_per_m2": 2.7, "asymmetry": 0.02, "isotope": "2H", "quadrupole_coupling_size_MHz": 0.187, "highest_NQR_line_MHz": 0.141}, "H8": {"Vzz_1e21_V_per_m2": 3.13, "asymmetry": 0.2, "isotope": "2H", "quadrupole_coupling_size_MHz": 0.216, "highest_NQR_line_MHz": 0.173}, "H9": {"Vzz_1e21_V_per_m2": 2.63, "asymmetry": 0.07, "isotope": "2H", "quadrupole_coupling_size_MHz": 0.182, "highest_NQR_line_MHz": 0.14}, "H10": {"Vzz_1e21_V_per_m2": 2.73, "asymmetry": 0.02, "isotope": "2H", "quadrupole_coupling_size_MHz": 0.188, "highest_NQR_line_MHz": 0.142}, "H11": {"Vzz_1e21_V_per_m2": 2.73, "asymmetry": 0.02, "isotope": "2H", "quadrupole_coupling_size_MHz": 0.188, "highest_NQR_line_MHz": 0.142}, "H12": {"Vzz_1e21_V_per_m2": 2.71, "asymmetry": 0.03, "isotope": "2H", "quadrupole_coupling_size_MHz": 0.188, "highest_NQR_line_MHz": 0.142}, "H13": {"Vzz_1e21_V_per_m2": 3.31, "asymmetry": 0.19, "isotope": "2H", "quadrupole_coupling_size_MHz": 0.229, "highest_NQR_line_MHz": 0.182}, "H14": {"Vzz_1e21_V_per_m2": 2.7, "asymmetry": 0.07, "isotope": "2H", "quadrupole_coupling_size_MHz": 0.186, "highest_NQR_line_MHz": 0.143}, "H15": {"Vzz_1e21_V_per_m2": 2.72, "asymmetry": 0.02, "isotope": "2H", "quadrupole_coupling_size_MHz": 0.188, "highest_NQR_line_MHz": 0.142}, "H16": {"Vzz_1e21_V_per_m2": 3.23, "asymmetry": 0.14, "isotope": "2H", "quadrupole_coupling_size_MHz": 0.223, "highest_NQR_line_MHz": 0.175}, "H17": {"Vzz_1e21_V_per_m2": 2.69, "asymmetry": 0.03, "isotope": "2H", "quadrupole_coupling_size_MHz": 0.186, "highest_NQR_line_MHz": 0.141}, "H18": {"Vzz_1e21_V_per_m2": 2.73, "asymmetry": 0.03, "isotope": "2H", "quadrupole_coupling_size_MHz": 0.189, "highest_NQR_line_MHz": 0.143}, "H19": {"Vzz_1e21_V_per_m2": 2.72, "asymmetry": 0.03, "isotope": "2H", "quadrupole_coupling_size_MHz": 0.188, "highest_NQR_line_MHz": 0.142}, "O1": {"Vzz_1e21_V_per_m2": 12.6, "asymmetry": 0.96, "isotope": "17O", "quadrupole_coupling_size_MHz": 7.82, "highest_NQR_line_MHz": 2.08}, "O2": {"Vzz_1e21_V_per_m2": -15.2, "asymmetry": 0.97, "isotope": "17O", "quadrupole_coupling_size_MHz": 9.42, "highest_NQR_line_MHz": 2.5}, "N1": {"Vzz_1e21_V_per_m2": -7.48, "asymmetry": 0.35, "Vzz_axis": "at 84° to the line to its nearest atom, an H", "isotope": "14N", "quadrupole_coupling_size_MHz": 3.7, "highest_NQR_line_MHz": 3.09}, "N2": {"Vzz_1e21_V_per_m2": -7.77, "asymmetry": 0.3, "Vzz_axis": "at 87° to the line to its nearest atom, an H", "isotope": "14N", "quadrupole_coupling_size_MHz": 3.84, "highest_NQR_line_MHz": 3.17}}}, "ground_state": {"method": "r²SCAN+rVV10", "program": "dft", "energy_above_hull_meV_per_atom": 55, "magnetic_order": "none"}, "notes_on_the_results": {"notes": ["By Löwdin's projections, N1's p orbital along the axis of Vzz holds 1.68 electrons, and the two across it 1.29 each on average; N2's p orbital along the axis of Vzz holds 1.69 electrons, and the two across it 1.29 each on average. These counts move charge from anions to cations, so they compare only between sites with like neighbours, and to about 0.03 electron. In our tests such counts followed large changes of a gradient, but not always those of about 10%.", "Where the asymmetry is near 1, Vzz's sign and axis say little.", "The remaining notes are on the crystal's structure and ground state.", "Its volume ends 9% smaller than in the measured structure from which it began. The calculation leaves out thermal and zero-point expansion."]}, "run_times": {"this_property": ["r²SCAN+rVV10 single point with electric field gradients (62 atoms, 96 k-points): 21 s on 16 vCPUs (AMD EPYC).", "r²SCAN+rVV10 single point (62 atoms, 96 k-points): 33 s on 16 vCPUs (AMD EPYC).", "Together these used 14 vCPU-minutes."]}}